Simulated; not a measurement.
{"title": "On β-PbF₂(111), one Pb atom takes 2 I in exchange for the surface's halide", "sort": "ligand exchange", "process": "A model of a step in thermal atomic layer etching. Materials and reagents are varied systematically, so this pair needn't be a known or workable etch.", "surface": "β-PbF₂(111). The reacting atom is one of the top Pb atoms, chosen for its low coordination. It starts with 7 F as neighbours, of which no F is terminal.", "notation": "Each energy is that of its equation's right side less the left, so it's negative where energy is released. What isn't in square brackets is a gas.", "series": [{"series": "On fluorides and fluorinated surfaces, a metal atom takes 2 I in exchange for the surface's halide", "what_changes": "the surface", "here": "β-PbF₂(111)"}, {"series": "On the (111) face of a fluorite difluoride, a metal atom takes 2 I in exchange for the surface's halide", "what_changes": "the compound", "here": "PbF₂"}, {"series": "On β-PbF₂(111), one Pb atom takes 2 of an anionic ligand in exchange for the surface's halide", "what_changes": "the ligand", "here": "I"}, {"series": "On β-PbF₂(111), one Pb atom takes one I after another", "what_changes": "their number", "here": 2}, {"series": "On fluorides and fluorinated surfaces, a metal atom takes as many I as its valence", "what_changes": "the surface", "here": "β-PbF₂(111)"}], "method": {"slab": "The slab was cut from the crystal, at r²SCAN+rVV10's lattice, as a stoichiometric and nonpolar one whose ending the learned potential PET-MAD chose. Both its sides were relaxed in r²SCAN+rVV10 before its lowest atoms were held. For this record DFT relaxed all but the 18 held atoms of the slab's 81 (Pb₂₇F₅₄), in a periodic cell of 12.50 by 12.50 Å at 60° (1.35 nm²) that is 27.5 Å high.", "dft": "Plane-wave PAW DFT in our DFT code, with a cutoff of 570 eV (around which the plane waves fade out), the Γ point alone, Gaussian smearing of 0.02 eV and a dipole correction. Each gas is one molecule in a box, at the same cutoff. Structures were converged on r²SCAN+rVV10's own forces, to 0.03 eV/Å unless a doubt says otherwise, by our optimiser, in which a learned potential only chooses the next point. Each energy is then a single point with a search for lower electronic states, magnetic ones included. The values in HSE06-D3(BJ), rev-vdW-DF2, RPBE and ωB97M-V are such single points on r²SCAN+rVV10's structures, and not those methods' own minima or saddles. RPBE has no dispersion term, so can put a state that dispersion binds, as it does a large adsorbed molecule, far too high.", "search": "Each changed surface was searched with the potential PET-MAD-S 1.6, learned from r²SCAN without spin, with D3(BJ) added, in 144 to 528 relaxations from random starts, short hot dynamics, ligands placed anew and hops of anions. Only forms in which every ligand is whole and bonded to the reacting atom, and no other metal atom has moved by over 1.6 Å, were counted. Those counts include a deeper search, from new starts and with more moves of anions, for the surface with 2 I on its Pb atom and 2 F fewer and the surface without its Pb atom and 2 F. The vacancy was also searched without the limit on moves, which gained 0.1 eV at most. Molecules' shapes and spins were searched with the learned potential OrbMol-v2. DFT relaxed the lowest one or few of each, and its own lowest is given. A lower form may exist.", "crystal": "The bulk crystal is PbF₂ in the space group Fm-3m, relaxed in r²SCAN+rVV10, with a 6×6×6 mesh of k-points."}, "known_errors": ["This sort missed our check against the temperatures at which chlorosilanes and TiCl₄ begin to etch fluoride powders, which tests only an order. Over 17 cases, the energy of an atom's whole removal from one flat face in r²SCAN+rVV10 put 28 of 38 like pairs (74%) in the measured order, where the mark was 75% and chance gives 50%. Those cases rest on seven slabs, and no other ligand or sort of surface was tested.", "A search with twice the effort and another seed led DFT to a form of one of the changed surfaces over 0.1 eV lower in 11 of 46 repeated cases (by up to 1.33 eV). Those repeats were made without any deeper search. On halides, slabs with 1.5 to 2.1 times the atoms changed 12 cases' energies by 0.076 eV on average (2.1% of their mean size), and by at most 0.22. VASP, on the same structures and where it found the same total moments, changed 26 cases' energies by 0.035 eV on average (1.3% of their mean size), and by at most 0.18. A finer k-mesh changed 24 cases' energies by 0.007 eV on average (0.2% of their mean size), and by at most 0.08.", "With two or more ligands on the atom, one search alone can miss a far lower form. ", "Molecules and crystals passed our check of the changes between like cases, against measured or tabulated enthalpies, which include the vibrations that these energies lack. r²SCAN+rVV10's mean errors, with their shares of the enthalpies' mean size, were 0.17 eV (5%) for 19 sublimations of halides, 0.10 eV (9%) for 13 gaseous dimers and adducts, 0.31 eV (33%) for 9 gas reactions that each exchange two to four F for Cl (half of it from InF₃ alone) and 0.33 eV (35%) for 4 reactions that form gaseous acetylacetonates. In the first two groups its values mostly lie above the enthalpies. On r²SCAN+rVV10's structures the four shares were 4, 8, 50 and 52% in HSE06-D3(BJ); 11, 10, 39 and 46% in rev-vdW-DF2; 43, 42, 41 and 53% in RPBE; 4, 5, 35 and 24% in ωB97M-V.", "Energies are electronic ones, extrapolated to no smearing, with no zero-point, thermal or entropy terms and no spin–orbit coupling. They hold for this slab and coverage, and the slab's size wasn't varied for this case.", "These are differences between minima. No barrier was calculated, nor any decomposition of the ligands, and each gas is the one written molecule, though some would condense or form larger ones."], "doubts": ["Some of these results are doubtful; see the notes after them."], "values": [{"quantity": "energy to take up the last ligand from its acid", "definition": "[the surface with 1 I on its Pb atom and 1 F fewer] + HI → [the surface with 2 I on its Pb atom and 2 F fewer] + HF", "eV": {"r²SCAN+rVV10": -0.54, "HSE06-D3(BJ)": -0.84, "rev-vdW-DF2": -0.45, "RPBE": -0.34, "ωB97M-V": -0.54}, "agreement": "The 4 methods with dispersion agree on the sign, and span 0.39 eV, or 72% of r²SCAN+rVV10's value. RPBE, without dispersion, has the same sign as r²SCAN+rVV10."}, {"quantity": "energy for the atom to leave with its ligands", "definition": "[the surface with 2 I on its Pb atom and 2 F fewer] → [the surface without its Pb atom and 2 F] + PbI₂", "eV": {"r²SCAN+rVV10": 2.73, "HSE06-D3(BJ)": 3.06, "rev-vdW-DF2": 2.63, "RPBE": 1.45, "ωB97M-V": 2.79}, "agreement": "The 4 methods with dispersion agree on the sign, and span 0.43 eV, or 16% of r²SCAN+rVV10's value. RPBE, without dispersion, has the same sign as r²SCAN+rVV10."}, {"quantity": "energy for the atom to leave as its plain halide", "definition": "[the starting surface] → [the surface without its Pb atom and 2 F] + PbF₂", "eV": {"r²SCAN+rVV10": 2.88, "HSE06-D3(BJ)": 3.24, "rev-vdW-DF2": 3.33, "RPBE": 2.96, "ωB97M-V": 2.92}, "agreement": "The 4 methods with dispersion agree on the sign, and span 0.45 eV, or 16% of r²SCAN+rVV10's value. RPBE, without dispersion, has the same sign as r²SCAN+rVV10."}, {"quantity": "energy of the whole removal from this site", "definition": "[the starting surface] + 2 HI → [the surface without its Pb atom and 2 F] + PbI₂ + 2 HF", "eV": {"r²SCAN+rVV10": 1.44, "HSE06-D3(BJ)": 1.52, "rev-vdW-DF2": 2.01, "RPBE": 1.64, "ωB97M-V": 1.54}, "agreement": "The 4 methods with dispersion agree on the sign, and span 0.57 eV, or 40% of r²SCAN+rVV10's value. RPBE, without dispersion, has the same sign as r²SCAN+rVV10."}, {"quantity": "energy of the whole removal from the bulk crystal", "definition": "[one Pb atom's share of the bulk crystal] + 2 HI → PbI₂ + 2 HF", "eV": {"r²SCAN+rVV10": 1.17, "HSE06-D3(BJ)": 0.78, "rev-vdW-DF2": 0.98, "RPBE": 0.11, "ωB97M-V": 1.17}, "agreement": "The 4 methods with dispersion agree on the sign, and span 0.39 eV, or 33% of r²SCAN+rVV10's value. RPBE, without dispersion, has the same sign as r²SCAN+rVV10."}, {"quantity": "energy to take up the last ligand from another reagent", "definition": "[the surface with 1 I on its Pb atom and 1 F fewer] + SiI₄ → [the surface with 2 I on its Pb atom and 2 F fewer] + SiFI₃", "eV": {"r²SCAN+rVV10": -1.11, "HSE06-D3(BJ)": -1.22, "rev-vdW-DF2": -0.96, "RPBE": -0.82, "ωB97M-V": -1.11}, "agreement": "The 4 methods with dispersion agree on the sign, and span 0.26 eV, or 23% of r²SCAN+rVV10's value. RPBE, without dispersion, has the same sign as r²SCAN+rVV10."}, {"quantity": "energy of the whole removal from this site by that reagent", "definition": "[the starting surface] + 2 SiI₄ → [the surface without its Pb atom and 2 F] + PbI₂ + 2 SiFI₃", "eV": {"r²SCAN+rVV10": 0.29, "HSE06-D3(BJ)": 0.77, "rev-vdW-DF2": 1.01, "RPBE": 0.67, "ωB97M-V": 0.39}, "agreement": "The 4 methods with dispersion agree on the sign, and span 0.72 eV, at least twice the size of r²SCAN+rVV10's value. RPBE, without dispersion, has the same sign as r²SCAN+rVV10."}], "notes": ["With 1 I, 1 of the surface's own F has gone to a new site, and that state's energy includes this, on which the methods can differ much.", "With 2 I, 1 of the surface's own F has gone to a new site, and that state's energy includes this, on which the methods can differ much."], "states": {"about": "All of these are r²SCAN+rVV10's, unless a key names another method. An atom's number is its place in the cell, and a bonded neighbour is any atom within about 1.3 times the sum of the covalent radii. A slab's gap and edges are those of the whole thin slab at its k-points, surface states and underside included, so they aren't the material's own. Where a molecule has no bound empty level, its LUMO is a state of its box. The dipole is the whole cell's, and is positive where its positive end is on top. Numbers differ from state to state. Positions are those of the reacting atom, its ligands and their bonded neighbours, or of the atoms around a vacancy, with the vacuum along +z.", "each": [{"state": "the starting surface", "formula": "Pb₂₇F₅₄", "bonded_neighbours_Å": {"Pb26": "F46 2.46, F64 2.48, F66 2.49, F72 2.50, F51 2.57, F37 2.57, F59 2.57"}, "bonds_that_tie_it_to_the_surface_Å": {"Pb26": [2.46, 2.48, 2.49, 2.5, 2.57, 2.57, 2.57]}, "bader_charges_e": {"Pb26": 1.61}, "gap_eV": {"r²SCAN+rVV10": 4.77, "HSE06-D3(BJ)": 5.63}, "band_edges_from_the_vacuum_eV": {"r²SCAN+rVV10": {"highest_filled": -6.68, "lowest_empty": -1.91}, "HSE06-D3(BJ)": {"highest_filled": -7.22, "lowest_empty": -1.59}}, "dipole_e_Å": 0.02, "positions_Å": "Pb26 4.16 7.22 13.39; F37 2.08 8.42 12.50; F46 4.16 7.21 10.93; F51 6.25 8.42 12.49; F59 4.17 4.81 12.49; F64 4.16 9.62 14.04; F66 2.08 6.01 14.03; F72 6.25 6.01 14.04"}, {"state": "the surface with 1 I on its Pb atom and 1 F fewer", "formula": "Pb₂₇IF₅₃", "other_starts_relaxed_by_dft_lie_higher_by_eV": [0.0, 0.15, 0.19], "bonded_neighbours_Å": {"Pb26": "F63 2.41, F71 2.41, F46 2.47, F58 2.49, F37 2.49, F65 2.55, I81 3.43"}, "bonds_that_tie_it_to_the_surface_Å": {"Pb26": [2.41, 2.41, 2.47, 2.49, 2.49, 2.55]}, "ligands'_bonds_to_metal_atoms_Å": ["I: I81–Pb20 3.43, I81–Pb26 3.43, I81–Pb27 3.43"], "rise_from_its_starting_place_Å": -0.16, "bader_charges_e": {"Pb26": 1.52, "I81": -0.68}, "gap_eV": {"r²SCAN+rVV10": 3.87, "HSE06-D3(BJ)": 4.55}, "dipole_e_Å": -0.16}, {"state": "the surface with 2 I on its Pb atom and 2 F fewer", "formula": "Pb₂₇I₂F₅₂", "other_starts_relaxed_by_dft_lie_higher_by_eV": [0.0, 0.01, 0.16], "bonded_neighbours_Å": {"Pb26": "F65 2.34, F70 2.34, F63 2.53, F50 2.53, F45 2.59, I81 3.40, I80 3.40"}, "bonds_that_tie_it_to_the_surface_Å": {"Pb26": [2.34, 2.34, 2.53, 2.53, 2.59]}, "ligands'_bonds_to_metal_atoms_Å": ["I: I80–Pb19 3.42, I80–Pb20 3.25, I80–Pb26 3.40", "I: I81–Pb22 3.25, I81–Pb25 3.42, I81–Pb26 3.40"], "rise_from_its_starting_place_Å": -0.11, "bader_charges_e": {"Pb26": 1.45, "I80": -0.62, "I81": -0.62, "sum over the ligands": -1.24}, "gap_eV": {"r²SCAN+rVV10": 3.6, "HSE06-D3(BJ)": 4.21}, "band_edges_from_the_vacuum_eV": {"r²SCAN+rVV10": {"highest_filled": -6.36, "lowest_empty": -2.76}, "HSE06-D3(BJ)": {"highest_filled": -6.7, "lowest_empty": -2.48}}, "dipole_e_Å": -0.39, "positions_Å": "Pb19 6.32 3.64 13.26; Pb20 8.33 7.26 13.35; Pb22 0.00 7.26 13.35; Pb25 2.01 3.64 13.26; Pb26 4.16 7.17 13.28; F45 4.16 7.35 10.70; F50 6.19 8.49 12.53; F63 2.14 8.49 12.53; F65 2.75 5.65 12.20; F70 5.58 5.66 12.20; I80 6.34 6.09 15.65; I81 1.99 6.09 15.65"}, {"state": "HI", "formula": "HI", "bonded_neighbours_Å": {"H1": "I2 1.61"}, "bader_charges_e": {"H1": -0.06, "I2": 0.06}}, {"state": "HF", "formula": "HF", "bonded_neighbours_Å": {"H1": "F2 0.92"}, "bader_charges_e": {"H1": 0.72, "F2": -0.72}}, {"state": "the surface without its Pb atom and 2 F", "formula": "Pb₂₆F₅₂", "other_starts_relaxed_by_dft_lie_higher_by_eV": [0.0, 0.25, 0.3, 0.65], "bonded_neighbours_Å": {"F50": "Pb20 2.33, Pb26 2.54, Pb12 2.54", "F45": "Pb12 2.37, Pb16 2.39, Pb5 2.52", "F58": "Pb25 2.28, Pb16 2.54, Pb19 2.54", "F63": "Pb26 2.42, Pb24 2.44", "Pb12": "F45 2.37, F35 2.44, F46 2.49, F50 2.54, F53 2.55, F48 2.58", "Pb26": "F53 2.32, F63 2.42, F42 2.43, F28 2.47, F50 2.54", "Pb16": "F45 2.39, F47 2.47, F58 2.54, F33 2.54, F48 2.55, F57 2.61", "Pb19": "F60 2.29, F57 2.37, F69 2.42, F62 2.50, F67 2.51, F58 2.54"}, "gap_eV": {"r²SCAN+rVV10": 4.49, "HSE06-D3(BJ)": 5.12}, "dipole_e_Å": 0.52, "positions_Å": "Pb12 6.17 8.35 10.04; Pb16 4.12 4.87 10.03; Pb19 6.11 3.58 13.36; Pb26 6.07 10.81 13.14; F45 4.17 7.19 10.60; F50 6.45 8.37 12.56; F58 3.92 4.55 12.54; F63 3.94 10.31 12.09"}, {"state": "PbI₂", "formula": "PbI₂", "bonded_neighbours_Å": {"Pb1": "I2 2.81, I3 2.81"}, "bader_charges_e": {"Pb1": 0.88, "I2": -0.44, "I3": -0.44}, "homo_lumo_gap_eV": {"r²SCAN+rVV10": 2.7, "HSE06-D3(BJ)": 3.26}, "positions_Å": "Pb1 9.32 8.49 9.01; I2 9.19 6.56 6.98; I3 6.67 9.45 9.02"}, {"state": "PbF₂", "formula": "PbF₂", "bonded_neighbours_Å": {"Pb1": "F2 2.04, F3 2.04"}, "bader_charges_e": {"Pb1": 1.42, "F3": -0.71}}, {"state": "SiI₄", "formula": "SiI₄", "bonded_neighbours_Å": {"Si1": "I5 2.44, I3 2.44, I2 2.44, I4 2.44"}, "bader_charges_e": {"Si1": 2.04, "I5": -0.51}}, {"state": "SiFI₃", "formula": "SiI₃F", "bonded_neighbours_Å": {"Si1": "F2 1.58, I5 2.42, I3 2.42, I4 2.42"}, "bader_charges_e": {"Si1": 2.5, "F2": -0.87, "I5": -0.54}}]}, "notes_on_the_results": {"doubts": ["With a first anionic ligand this site rebuilds locally, which in three cases gained only 0.1 to 0.2 eV in r²SCAN+rVV10. The other methods probably differ mostly over that, and not over the exchange. The vacancy rebuilds likewise.", "Against the bulk crystal the vacancy costs 0.27 eV in r²SCAN+rVV10 but 0.74 in HSE06-D3(BJ), so its form may be peculiar to the former."]}, "run_times": ["r²SCAN+rVV10 relaxation in our DFT code, with the learned potential PET-MAD choosing the steps, 18 runs (78 to 81 atoms): 27 to 258 s each on 16 vCPUs (AMD EPYC, Intel Xeon).", "r²SCAN+rVV10 single point in our DFT code, with a search for lower electronic states, 18 runs (78 to 81 atoms): 44 to 309 s each on 16 vCPUs (AMD EPYC, AMD EPYC 9755, Intel Xeon, Intel Xeon 6975P-C).", "search for low forms with the learned potential PET-MAD and D3(BJ), 7 runs (78 to 81 atoms): 854 to 4,477 s each on 16 vCPUs (AMD EPYC, Intel Xeon).", "search for low forms with the learned potential PET-MAD and D3(BJ) (81 atoms): 1,565 s on 32 vCPUs (AMD EPYC).", "rev-vdW-DF2 single point in our DFT code, with a search for lower electronic states, 5 runs (78 to 81 atoms): 28 to 63 s each on 16 vCPUs (AMD EPYC, Intel Xeon, Intel Xeon 6975P-C).", "RPBE single point in our DFT code, with a search for lower electronic states, 5 runs (78 to 81 atoms): 20 to 96 s each on 16 vCPUs (AMD EPYC, AMD EPYC 9755, Intel Xeon).", "HSE06-D3(BJ) single point in our DFT code, with a search for lower electronic states (81 atoms): 15 s on one H200.", "ωB97M-V single point in our DFT code, with a search for lower electronic states (81 atoms): 24 s on one H200.", "HSE06-D3(BJ) single point in our DFT code, with a search for lower electronic states, 2 runs (81 atoms): 13 s each on one H100.", "ωB97M-V single point in our DFT code, with a search for lower electronic states, 2 runs (81 atoms): 23 to 26 s each on one H100.", "search for a molecule's low forms with the learned potential OrbMol-v2, 6 runs (2 to 5 atoms): 9 to 18 s each on 8 vCPUs (AMD EPYC).", "r²SCAN+rVV10 relaxation of a molecule in our DFT code, with the learned potential OrbMol-v2 choosing the steps, 6 runs (2 to 5 atoms): 12 to 27 s each on 16 vCPUs (AMD EPYC, Intel Xeon).", "r²SCAN+rVV10 single point of a molecule in our DFT code, with a search for lower electronic states, 6 runs (2 to 5 atoms): 32 to 76 s each on 8 vCPUs (AMD EPYC, AMD EPYC 9755).", "rev-vdW-DF2 single point of a molecule in our DFT code, with a search for lower electronic states, 6 runs (2 to 5 atoms): 18 to 28 s each on 8 vCPUs (AMD EPYC, AMD EPYC 9755).", "RPBE single point of a molecule in our DFT code, with a search for lower electronic states, 6 runs (2 to 5 atoms): 9 to 14 s each on 8 vCPUs (AMD EPYC, AMD EPYC 9755).", "HSE06-D3(BJ) single point of a molecule in our DFT code, with a search for lower electronic states, 3 runs (2 to 3 atoms): 19 to 27 s each on 8 vCPUs (AMD EPYC).", "ωB97M-V single point of a molecule in our DFT code, with a search for lower electronic states, 3 runs (2 to 3 atoms): 59 to 90 s each on 8 vCPUs (AMD EPYC).", "HSE06-D3(BJ) single point in our DFT code, with a search for lower electronic states, 2 runs (78 atoms): 215 to 240 s each on 16 vCPUs (AMD EPYC, Intel Xeon).", "ωB97M-V single point in our DFT code, with a search for lower electronic states, 2 runs (78 atoms): 527 to 696 s each on 16 vCPUs (AMD EPYC).", "HSE06-D3(BJ) single point of a molecule in our DFT code, with a search for lower electronic states (3 atoms): 9 s on one H100.", "ωB97M-V single point of a molecule in our DFT code, with a search for lower electronic states (3 atoms): 13 s on one H100.", "HSE06-D3(BJ) single point of a molecule in our DFT code, with a search for lower electronic states, 2 runs (5 atoms): 11 to 17 s each on one H200.", "ωB97M-V single point of a molecule in our DFT code, with a search for lower electronic states, 2 runs (5 atoms): 18 to 20 s each on one H200.", "r²SCAN+rVV10 single point of the bulk crystal in our DFT code, with a search for lower electronic states (3 atoms): 4 s on 16 vCPUs (AMD EPYC).", "rev-vdW-DF2 single point of the bulk crystal in our DFT code, with a search for lower electronic states (3 atoms): 3 s on 16 vCPUs (AMD EPYC).", "RPBE single point of the bulk crystal in our DFT code, with a search for lower electronic states (3 atoms): 3 s on 16 vCPUs (AMD EPYC).", "HSE06-D3(BJ) single point of the bulk crystal in our DFT code, with a search for lower electronic states (3 atoms): 36 s on 16 vCPUs (AMD EPYC).", "ωB97M-V single point of the bulk crystal in our DFT code, with a search for lower electronic states (3 atoms): 15 s on one H200."]}